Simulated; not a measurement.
{"formula": "MoSe2Cl12", "space_group": "Fdd2", "property": "effective masses", "method": {"name": "r²SCAN+U+rVV10 without spin–orbit coupling or phonons, as the bare bands' conductivity masses, averaged over each edge's carriers at 300 K", "program": "The DFT code and BoltzTraP2 26.3.1"}, "notes": ["A carrier's mass is the harmonic mean over directions.", "The distance to the next band is the least at one k-point, among the states within 0.1 eV of the edge.", "A density-of-states mass is that of one band with both spins which would hold as many carriers.", "The moments are held in their order, which a real crystal may have lost at 300 K. Another order, even of nearly the same energy, can halve or double a heavy mass.", "These masses can depend strongly on the U, and with the same U two codes differed by a quarter in one of our tests. Real carriers in such a crystal may hop as small polarons, which are left out.", "Coordinates of k are in the reciprocal axes of the conventional cell.", "The remaining notes are on the crystal's structure and ground state.", "r²SCAN+U+rVV10 can choose the wrong magnetic order, or give one to a crystal that really has none."], "caution": "Some of these results are doubtful; see the notes after them.", "values": {"electron_mass_mₑ": 20, "electron_masses_by_direction_mₑ": {"along c": 15, "along a": 16, "along b": 46}, "electron_density_of_states_mass_mₑ": 7.3, "effective_density_of_conduction_states_at_300_K_per_cm3": 5e+20, "conduction_bottom_at": "near k = (0.67, 0, 0)", "distance_to_the_next_conduction_band_of_its_spin_eV": 0.0, "distance_to_the_conduction_bottom_of_the_other_spin_eV": 1.07, "hole_mass_mₑ": 8.6, "hole_masses_by_direction_mₑ": {"along b": 6.1, "along a": 7.6, "along c": 19}, "hole_density_of_states_mass_mₑ": 6.0, "effective_density_of_valence_states_at_300_K_per_cm3": 3.7e+20, "valence_top_at": "near k = (0.67, 0, 0)", "distance_to_the_next_valence_band_of_its_spin_eV": 0.0, "distance_to_the_valence_top_of_the_other_spin_eV": 0.72}, "structure": {"cell": {"a": 11.507, "b": 12.526, "c": 21.282}, "sites": [["Mo", "8a", 0, 0, 0], ["Se", "16b", 0.0086, 0.2208, 0.5817], ["Cl", "16b", 0.1162, 0.1652, 0.5038], ["Cl", "16b", 0.1206, 0.1595, 0.6577], ["Cl", "16b", 0.1191, 0.1609, 0.9997], ["Cl", "16b", 0.1199, 0.4248, 0.5801], ["Cl", "16b", 0.12, 0.4059, 0.079], ["Cl", "16b", 0.1207, 0.4196, 0.4231]], "relaxed_in": "r²SCAN+U+rVV10 (U = 2.7 eV on Mo)", "starting_structure": "a measured one from the Crystallography Open Database"}, "ground_state": {"method": "r²SCAN+U+rVV10", "program": "dft", "energy_above_hull_meV_per_atom": 0, "magnetic_order": "ferromagnetic", "kind_of_order_is_decided_in_this_method": false}, "notes_on_the_results": {"notes": ["The remaining notes are on the crystal's structure and ground state.", "The magnetic order is undecided, since the lowest states are too close to rank with confidence.", "The gap in r²SCAN+U+rVV10 may be too narrow, but a U on Mo or W can also open a gap in a crystal that is really a metal."], "on_the_method": {"known_error": "We have no test on magnets or on crystals of molecules or on bands as narrow as its electrons' and holes', whose masses depend strongly on the functional and the U, and whose real carriers often hop as small polarons."}}, "run_times": {"this_property": ["r²SCAN+U+rVV10 single point with band energies, 6 runs (30 atoms, 72 k-points, spin-polarised): from 30 s (bands at 2 k-points) to 18 min (bands at 320 k-points) on 16 vCPUs, summing to 31 min.", "BoltzTraP2, band interpolation and Boltzmann transport (30 atoms, 6 bands, 184 irreducible k-points): 3 s on 4 vCPUs (AMD EPYC).", "Together these used 8.2 vCPU-hours."]}}